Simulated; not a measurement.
{"formula": "Sc5Hf5Sn6", "space_group": "Amm2", "property": "altermagnetism and spin splitting", "method": {"name": "r²SCAN", "program": "The DFT code and BoltzTraP2 26.3.1", "known_error": "Its classing of a given order agreed with a second analysis for all 137 antiferromagnets in our tests, and r²SCAN overstated the largest splitting by 40% in the one metal that we set against photoemission (Yang et al., arXiv:2405.12575)."}, "caution": "The crystal's structure or ground state is in some doubt; see the notes after the results.", "structure": {"cell": {"a": 5.821, "b": 14.499, "c": 8.414}, "sites": [["Sc", "2a", 0, 0, 0], ["Sc", "8f", 0.2508, 0.1673, 0.2611], ["Hf", "2b", 0.5, 0, 0.5237], ["Hf", "4d", 0, 0.1191, 0.6388], ["Hf", "4e", 0.5, 0.1193, 0.8765], ["Sn", "2a", 0, 0, 0.3659], ["Sn", "2b", 0.5, 0, 0.1514], ["Sn", "4d", 0, 0.1955, 0.9569], ["Sn", "4e", 0.5, 0.1969, 0.5627]], "relaxed_in": "r²SCAN", "starting_structure": "a calculated one from the Alexandria database"}, "values": {"is_altermagnet": true, "largest_spin_moment_within_a_sphere_μB": 0.16, "wave_type": "d", "mean_splitting_in_the_top_1_eV_of_filled_states_eV": 0.005, "mean_splitting_in_the_bottom_1_eV_of_empty_states_eV": 0.01, "largest_splitting_in_those_filled_states_eV": 0.047, "largest_spin_polarisation_of_a_current_percent": null, "is_clearly_below_other_sorts_of_order": false, "best_other_order_less_best_altermagnet_meV_per_magnetic_atom": 0.6}, "ground_state": {"method": "r²SCAN", "program": "dft", "energy_above_hull_meV_per_atom": 29, "magnetic_order": "antiferromagnetic", "kind_of_order_is_decided_in_this_method": false}, "notes_on_the_results": {"notes": ["In the calculated order, spins are parallel out to 2.92 Å, and opposed in all of the Sc2–Sc2 pairs at 4.85 Å and in all at 5.65 Å. An element's sites are numbered as they come in the structure. The real crystal's pattern can be another.", "It is an altermagnet, of d-wave type. No translation or inversion takes one spin's atoms to the other's, but a twofold rotation does. So the two spins' bands are split, with a sign that changes across two surfaces through Γ. Of the orders that were searched, the best that isn't an altermagnet lies within 4 meV per magnetic atom of it, which is too close to rank. That compares the best order of each sort on the structure and k-points of the search's rougher runs, and so leaves out what each gains by relaxing. An order that alternates from cell to cell is no altermagnet. For each of the 5 distinct ways to double the cell, the one that is most like this order was also run, with no atom moved from this order's own relaxed structure. The lowest of those, which alternates across the (010) planes, lies within 4 meV per magnetic atom of it, which is too close to rank. Of the others, 1 couldn't be compared, since it turned into an altermagnet as the electrons converged. The energy that is given for the best other order counts the lowest of the doubled cells too.", "The splittings leave out spin–orbit coupling, and are between each band and the same band of the other spin at its k-point. A mean splitting is over a mesh of 251 k-points that is skewed to keep off the planes where symmetry allows no splitting. The largest splitting found in the top 1 eV of the filled states is 0.047 eV, between −0.20 and −0.15 eV from the Fermi level, at the zone-boundary point k = (0, 0.5, 0.5). Bands are paired in order of energy, which understates a splitting where they cross. By BoltzTraP2, at 300 K and with one relaxation time for both spins, a current is polarised by 1% at most, which is less than the k-mesh resolves. Here k is in the reciprocal axes of the conventional cell.", "The remaining notes are on the crystal's structure and ground state.", "The magnetic order is undecided, since the lowest states are too close to rank with confidence. DFT often gives a metal weak moments that the real one lacks, so this one's may not be real."]}, "run_times": {"this_property": ["r²SCAN single point with band energies (16 atoms, 240 k-points, bands at 125 k-points, spin-polarised): 3.5 min on 16 vCPUs (Intel Xeon).", "BoltzTraP2, band interpolation and Boltzmann transport for one spin (16 atoms, 9 bands, 175 irreducible k-points): 3 s on 16 vCPUs (AMD EPYC).", "r²SCAN single point, 6 runs (spin-polarised): from 92 s (16 atoms, 192 k-points) to 6.3 min (32 atoms, 96 k-points) on 16 vCPUs, summing to 20 min.", "Together these used 6.2 vCPU-hours."]}}